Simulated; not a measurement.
{"formula": "YI3", "space_group": "R-3", "property": "Seebeck coefficient against doping and temperature", "of": {"carriers": "electrons"}, "method": {"name": "Boltzmann equation at a constant relaxation time, on HSE06's bands with spin–orbit coupling, as our own script fitted them to its levels and r²SCAN's", "program": "The DFT code and BoltzTraP2 26.3.1", "known_error": "In our only tests with gaps over 1 eV in r²SCAN, on three oxides and TiCoSb, whose gaps reach 2.2 eV, it fell short of all 14 measured coefficients, typically by a third."}, "notes": ["BoltzTraP2 interpolated the bands from 273 k-points that symmetry leaves distinct, and misses further points near the edges by about 3 meV.", "Each mass is that of one parabolic band with as many electrons and the same conductivity or Seebeck coefficient.", "While one sign of carrier conducts, the coefficient depends on how the relaxation time changes with energy, and not on its length. The second set of values has scattering in proportion to the density of states, which in doped crystals missed measurements by more, nearly always falling short, and sometimes had the wrong sign.", "Doping only moves the Fermi level in the static crystal's bands, which is crude at 10²¹ per cm³. Phonon drag and polarons are left out, and whether the crystal can be so doped or so heated isn't calculated.", "The remaining notes are on the crystal's structure and ground state.", "The gap of a halide in r²SCAN+rVV10 is typically 25 to 35% too narrow, by our tests.", "With spin–orbit coupling a gap in r²SCAN+rVV10 is usually too narrow, so it needn't be nearer the real one than the gap without."], "caution": "Some of these results are doubtful; see the notes after them.", "values": {"net_doping_per_cm3": [1e+18, 1e+19, 1e+20, 1e+21], "seebeck_coefficient_microvolt_per_K": {"300 K": [-702, -503, -305, -112], "600 K": [-757, -559, -360, -162], "900 K": [-786, -587, -388, -189]}, "seebeck_coefficient_with_scattering_by_density_of_states_microvolt_per_K": {"300 K": [-686, -488, -292, -113], "600 K": [-752, -554, -356, -160], "900 K": [-779, -581, -382, -182]}, "seebeck_coefficient_by_axis_microvolt_per_K": {"a": {"300 K": [-702, -504, -305, -112], "600 K": [-757, -559, -360, -162], "900 K": [-785, -587, -388, -189]}, "c": {"300 K": [-688, -490, -294, -116], "600 K": [-772, -574, -376, -186], "900 K": [-812, -614, -415, -220]}}, "conductivity_over_relaxation_time_1e18_per_ohm_m_s": {"300 K": [0.019, 0.19, 1.9, 17], "600 K": [0.016, 0.16, 1.6, 14], "900 K": [0.014, 0.14, 1.4, 13]}, "conductivity_over_relaxation_time_by_axis_1e18_per_ohm_m_s": {"a": {"300 K": [0.028, 0.28, 2.8, 25], "600 K": [0.023, 0.23, 2.3, 21], "900 K": [0.02, 0.2, 2.0, 19]}, "c": {"300 K": [0.0006, 0.006, 0.058, 0.47], "600 K": [0.0005, 0.0049, 0.049, 0.47], "900 K": [0.00047, 0.0047, 0.047, 0.46]}}, "fermi_level_above_the_conduction_band_bottom_eV": {"300 K": [-0.16, -0.1, -0.04, 0.04], "600 K": [-0.36, -0.24, -0.12, 0.02], "900 K": [-0.58, -0.4, -0.21, -0.02]}, "conductivity_mass_in_electron_masses": {"300 K": [1.5, 1.5, 1.5, 1.7], "600 K": [1.8, 1.8, 1.8, 1.9], "900 K": [2.1, 2.1, 2.1, 2.2]}, "seebeck_mass_in_electron_masses": {"300 K": [5.0, 5.0, 4.9, 4.1], "600 K": [3.9, 3.9, 3.8, 3.4], "900 K": [3.2, 3.2, 3.2, 2.9]}, "highest_power_factor_over_relaxation_time_1e10_W_per_m_K2_s": {"300 K": 26, "600 K": 39, "900 K": 45}, "doping_at_that_power_factor_per_cm3": {"300 K": 4e+20, "600 K": 8e+20, "900 K": 1e+21}, "seebeck_coefficient_at_that_power_factor_microvolt_per_K": {"300 K": -178, "600 K": -185, "900 K": -189}, "gap_of_these_bands_eV": 3.32}, "structure": {"cell": {"a": 7.493, "c": 20.812}, "sites": [["Y", "6c", 0, 0, 0.1663], ["I", "18f", 0.0009, 0.3423, 0.4158]], "relaxed_in": "r²SCAN+rVV10", "starting_structure": "a measured one from the Crystallography Open Database"}, "ground_state": {"method": "r²SCAN+rVV10", "program": "dft", "energy_above_hull_meV_per_atom": 0, "magnetic_order": "none"}, "notes_on_the_results": {"notes": ["The bands are r²SCAN's, corrected by a fit to HSE06's own levels at 34 k-points. Near the edges the fit misses a point that is left out of it by about 2 meV, on average.", "The bands have a gap of 3.32 eV, against a gap of 2.80 eV in r²SCAN with spin–orbit coupling.", "Within 0.3 eV of their bottom, the conduction bands have minima at the zone-boundary point k = (0.5, 0, 0.5) (3 valleys), at a point near k = (0.63, −0.28, 0.32) (2 valleys, 0.10 eV higher) and at a point near k = (0.35, 0.33, 0.07) (2 valleys, 0.27 eV higher). Here k is in the reciprocal axes of the conventional cell. Valleys with a barrier of under 15 meV between them count as one.", "The values without an axis are for grains of all orientations side by side. It can conduct under 5% as well along c as it does at best, so the coefficient there is of little use.", "The highest power factor is sought among the dopings of 10¹⁷ to 10²¹ per cm³ that give the coefficient the carriers' own sign, and leave the Fermi level within 0.5 eV of the gap. At 900 K it is still rising at one of those limits."]}, "run_times": {"this_property": ["r²SCAN single point, 2 runs (8 atoms): 7 s (3×3×3 k-mesh) and 9 s (5×5×5 k-mesh) on 4 vCPUs (AMD EPYC).", "r²SCAN single point with band energies, 4 runs (8 atoms, 3×3×3 k-mesh): from 7 s (bands at 15 k-points) to 16 s (bands at 51 k-points) on 4 vCPUs (AMD EPYC), summing to 47 s.", "r²SCAN+SOC single point with band energies, 5 runs (8 atoms, 3×3×3 k-mesh): from 10 s (bands at 23 k-points) to 35 s (bands at 90 k-points) on 16 vCPUs (AMD EPYC), summing to 2.0 min.", "r²SCAN+SOC single point with band energies, 2 runs (8 atoms, 3×3×3 k-mesh, bands at 4 k-points): 11 to 15 s each on 4 vCPUs.", "Gaussian-process model of a hybrid's correction to the bands, 3 runs: 1 to 2 s each on 4 vCPUs (AMD EPYC), summing to 5 s.", "HSE06+SOC single point with band energies, 2 runs (8 atoms, 16 k-points, light settings): 2.2 min (bands at 12 k-points) and 2.7 min (bands at 18 k-points) on 16 vCPUs (AMD EPYC).", "BoltzTraP2, band interpolation and Boltzmann transport (8 atoms, 11 bands, 273 irreducible k-points): 6 s on 4 vCPUs (AMD EPYC).", "BoltzTraP2, band interpolation and search for valleys (8 atoms, 11 bands, 273 irreducible k-points): 3 s on 4 vCPUs (AMD EPYC).", "Together these used 2.0 vCPU-hours."]}}